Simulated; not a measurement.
{"formula": "ZrMn3B2", "space_group": "P6/mmm", "property": "magnetocrystalline anisotropy and orbital moments", "method": {"name": "r²SCAN with spin–orbit coupling, in the projected form, by second variation, summed by tetrahedra, without the spins' canting", "program": "dft", "known_error": "On 20 ferromagnetic metals in our tests, given their measured structures and orders, it had the measured easy direction for 16 and the anisotropy constant within a factor of two for 10, but another order can reverse its sign. r²SCAN has no unique form for spins that can tilt. On 60 random magnets with small cells, in the DFT code but with smearing, older PAW data and coarser k-meshes, the spin–orbit part in its multicollinear form, which we trust less, differed from the projected form's by a median of 21%, and had the other sign for 6."}, "notes": ["The anisotropy field is 2K/M, the magnetic hardness is √(K/μ₀M²), and the bound on the energy product is for a coercivity as large as that field.", "The anisotropy is for 0 K, and includes the dipolar energy. We haven't tested the orbital moments against measurements.", "The remaining notes are on the crystal's structure and ground state.", "r²SCAN can give a metal moments that are too large, or that the real one lacks, and can choose the wrong order."], "caution": "The crystal's structure or ground state is in some doubt; see the notes after the results.", "values": {"anisotropy_constant_MJ_per_m3": 0.12, "anisotropy_energy_meV_per_magnetic_atom": 0.017, "easy_axis": "c", "direction_is_clear_of_the_k_point_error": true, "anisotropy_field_T": 0.3, "magnetic_hardness_parameter": 0.39, "bound_on_the_energy_product_kJ_per_m3": 165, "spin_magnetisation_T": 0.99, "orbital_moments_μB": {"spins along c": {"Zr": -0.001, "Mn": 0.015}, "spins along a": {"Zr": -0.015, "Mn": 0.01}}}, "structure": {"cell": {"a": 5.027, "c": 3.117}, "sites": [["Zr", "1a", 0, 0, 0], ["Mn", "3g", 0.5, 0, 0.5], ["B", "2c", "1/3", "2/3", 0]], "relaxed_in": "r²SCAN", "starting_structure": "a calculated one from the Alexandria database"}, "ground_state": {"method": "r²SCAN", "program": "dft", "energy_above_hull_meV_per_atom": 152, "magnetic_order": "ferromagnetic"}, "notes_on_the_results": {"notes": ["Spin–orbit coupling is added to the collinear state by second variation. In r²SCAN the spin moments within atomic spheres are Zr −0.38, Mn 2.11, B −0.17 μB. The magnetic atoms are taken to be those of Mn.", "The easy axis is c. Spins at right angles to it, along a, cost 0.0167 meV per magnetic atom more, so K = 0.118 MJ/m³, to within about 0.026 from the k-points and how they are summed.", "In meV per magnetic atom, the energy along a less that along c is made of +0.0346 from spin–orbit coupling in second variation with smearing, −0.0013 from removing the smearing and −0.0166 from the dipolar fields between the atoms (without a sample's shape). Half the change in each element's spin–orbit energy is Zr −0.0109, Mn +0.0452, B +0.0001. That splits what two elements cause together equally between them, and would add up to the first part if second order were exact.", "Orbital moments are means over a site's atoms, projected on orthogonalised (Löwdin) atomic orbitals, in second variation, and positive where parallel to the atom's spin.", "The dipolar part is summed over the spin density of the run without spin–orbit coupling. It leaves out each atom's field on itself, taking an atom to be all the points that lie nearest to it. With touching spheres as the atoms, it would be −0.0144 meV per magnetic atom, in place of −0.0166.", "In its projected form, r²SCAN sees the spin density only along the direction that is being tested, so a tilt of the spins away from that direction has no exchange field. Symmetry lets the spins cant when they lie along some of these directions. The projected form leaves out the energy of that canting, which can exceed the whole anisotropy, and reverse its sign.", "The finest k-mesh has 6,144 points. The directions' energies are summed on it by tetrahedra, which have no smearing but converge more slowly with the k-mesh. The density, the spin and orbital moments and the elements' shares have a Gaussian smearing of 0.1 eV. The PAW data and the cutoff, of 528 eV, are the defaults of the DFT code.", "The remaining notes are on the crystal's structure and ground state.", "Another structure of this formula, one built by analogy in space group R-3m, lies 6 meV per atom below the crystal."]}, "run_times": {"this_property": ["r²SCAN single point (6 atoms, 768 k-points, spin-polarised): 10 s on 4 vCPUs (Intel Xeon).", "NumPy and SciPy, dipolar sum over the spin density: 2 s on 4 vCPUs (Intel Xeon).", "r²SCAN single point with force-theorem magnetic anisotropy, continued from the converged state (6 atoms, 768 k-points, 6,144-point k-mesh for the non-self-consistent bands, spin-polarised): 84 s on 4 vCPUs (Intel Xeon).", "Together these used 6.4 vCPU-minutes."]}}